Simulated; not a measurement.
{"material": "amorphous Hf₀.₉Al₀.₁O₁.₁₉N₀.₅₁ on monolayer MoS₂", "family": "amorphous insulators on monolayer channels", "design": {"channel": "MoS2", "host": "Hf", "guest": "Al", "share": 0.1, "nitrogen": 0.3}, "what": "one cell of amorphous Hf₀.₉Al₀.₁O₁.₁₉N₀.₅₁", "formula": "Al4Hf35N20O46", "method": "Quenched from the melt with the learned potential PET-MAD, which also gave the vibrations, and relaxed with its cell in r²SCAN (our DFT code). The gap with vibrations is from one snapshot, so its difference from the gap at rest is noisy. A gap is at Γ. It passes over one filled level for every 20 anions, and up to as many empty ones that are spread over fewer than ten atoms. The optical permittivity is from r²SCAN in VASP.", "check_against_measurements": {"summary": "This method failed its check, against 20 barriers for holes by photoemission on MoS₂ and WS₂ of one or more layers. A change of insulator was 1.31 eV off (root mean square), where 0.5 was allowed and predicting no change gives 1.28. The values were 1.0 eV off, and the worst, one each of TiO₂ and ZnO, 2.5 eV. Three changes of channel on silica were 0.95 eV off, against 0.57. Six conduction edges by internal photoemission were from 0.4 eV too low to 1.4 eV too high. These figures are from before hydrogen was tethered to the anions in the melt. The channel's gap, which the barrier for electrons subtracts, is unchecked, as are the density, the permittivity and the bonds.", "properties": {}}, "caveats": ["By our own rule, a cell is partly crystallised if its cations' strongest Bragg peak is over half a perfect crystal's. Glassy ones have 0.15 to 0.4 of it, and some lie between.", "The hybrid's gaps of these glasses can miss those of real films by about 2 eV either way. Silica's is 9.9 eV against a measured 8.9 (Afanas'ev and Stesmans, 2000)."], "quench_ps": 13.8, "partly_crystallised": false, "density_g_cm3": 8.924, "optical_permittivity_zz": 5.03, "gap_ev": {"r2scan": 3.289, "hse06": 4.152, "dielectric_dependent_pbe0": 4.483, "dielectric_dependent_pbe0_with_vibrations": 4.319}, "cations": {"Al": {"anions_around": 4.25, "median_bond_angstrom": 1.807}, "Hf": {"anions_around": 6.171, "median_bond_angstrom": 2.138}}, "largest_force_left_ev_angstrom": 0.017, "structure_from_learned_potential": {"lattice_angstrom": [[11.101, 0.0, 0.0], [0.0, 11.101, 0.0], [0.0, 0.0, 11.101]], "sites_fractional": [["O", 0.6353, 0.7773, 0.0989], ["Al", 0.9717, 0.8889, 0.9484], ["Hf", 0.8402, 0.518, 0.9518], ["Hf", 0.6062, 0.1835, 0.1761], ["Hf", 0.0721, 0.5187, 0.5544], ["Hf", 0.0131, 0.1492, 0.8197], ["N", 0.2776, 0.0434, 0.4882], ["O", 0.3579, 0.7678, 0.3418], ["O", 0.8198, 0.8807, 0.0089], ["N", 0.4244, 0.545, 0.4631], ["O", 0.3683, 0.0952, 0.7496], ["O", 0.4949, 0.596, 0.2275], ["Hf", 0.8612, 0.0412, 0.1162], ["Hf", 0.7729, 0.0048, 0.6494], ["N", 0.0583, 0.2929, 0.9148], ["Hf", 0.1024, 0.6666, 0.9909], ["Al", 0.9113, 0.761, 0.7077], ["Hf", 0.7008, 0.1839, 0.8629], ["Al", 0.3671, 0.3111, 0.1621], ["Hf", 0.3761, 0.4514, 0.6087], ["O", 0.8863, 0.1152, 0.5318], ["O", 0.6755, 0.6299, 0.5486], ["O", 0.3095, 0.4167, 0.2655], ["N", 0.7284, 0.5693, 0.7954], ["N", 0.7794, 0.1289, 0.2777], ["Hf", 0.7994, 0.7205, 0.1669], ["Hf", 0.4273, 0.6829, 0.9474], ["O", 0.5355, 0.2694, 0.8608], ["O", 0.8465, 0.1354, 0.7641], ["Hf", 0.6049, 0.7092, 0.7188], ["N", 0.6752, 0.7116, 0.3263], ["O", 0.7562, 0.3008, 0.6326], ["Hf", 0.5223, 0.8032, 0.2393], ["O", 0.8648, 0.9007, 0.2315], ["O", 0.7585, 0.8135, 0.6752], ["Hf", 0.1097, 0.2174, 0.0765], ["O", 0.218, 0.8058, 0.5793], ["Hf", 0.5818, 0.4493, 0.8327], ["Hf", 0.7787, 0.4884, 0.6271], ["O", 0.2264, 0.0966, 0.983], ["O", 0.7912, 0.9207, 0.4615], ["O", 0.5679, 0.4203, 0.6517], ["N", 0.209, 0.3556, 0.5324], ["Hf", 0.2758, 0.1924, 0.6118], ["Hf", 0.1551, 0.3389, 0.3538], ["N", 0.4589, 0.819, 0.6366], ["N", 0.5633, 0.7939, 0.8734], ["O", 0.2593, 0.5788, 0.9395], ["O", 0.066, 0.3779, 0.1775], ["Hf", 0.6475, 0.0333, 0.3902], ["O", 0.2792, 0.9593, 0.2027], ["O", 0.4413, 0.186, 0.0915], ["N", 0.6367, 0.0918, 0.5603], ["O", 0.0451, 0.1972, 0.3971], ["O", 0.0274, 0.0913, 0.198], ["Hf", 0.3747, 0.1888, 0.9154], ["O", 0.556, 0.1886, 0.3541], ["Hf", 0.317, 0.5931, 0.3078], ["Hf", 0.604, 0.2716, 0.5278], ["O", 0.5806, 0.9842, 0.1857], ["O", 0.9084, 0.6683, 0.323], ["O", 0.95, 0.3972, 0.6171], ["Hf", 0.8841, 0.2931, 0.4794], ["N", 0.9501, 0.6313, 0.0845], ["N", 0.7192, 0.4095, 0.4391], ["N", 0.3099, 0.8131, 0.8562], ["O", 0.7467, 0.3639, 0.908], ["O", 0.2105, 0.5513, 0.6783], ["O", 0.1115, 0.8482, 0.0217], ["O", 0.2378, 0.212, 0.2325], ["Hf", 0.1864, 0.0497, 0.3159], ["Hf", 0.6315, 0.9309, 0.9938], ["Hf", 0.3116, 0.7125, 0.7081], ["Hf", 0.3725, 0.8792, 0.4838], ["O", 0.4276, 0.276, 0.5611], ["N", 0.9241, 0.6398, 0.5916], ["O", 0.0304, 0.5283, 0.8842], ["O", 0.2772, 0.329, 0.0184], ["N", 0.9823, 0.0531, 0.9664], ["N", 0.0687, 0.9347, 0.4039], ["O", 0.9774, 0.7619, 0.8522], ["O", 0.9895, 0.428, 0.3946], ["N", 0.4518, 0.5912, 0.7568], ["Hf", 0.4696, 0.9456, 0.7788], ["Hf", 0.5992, 0.5513, 0.3958], ["Al", 0.5813, 0.5037, 0.1226], ["Hf", 0.111, 0.9512, 0.5748], ["N", 0.7348, 0.5487, 0.0972], ["O", 0.5027, 0.5165, 0.985], ["O", 0.1244, 0.107, 0.6819], ["O", 0.4463, 0.0026, 0.9577], ["N", 0.7093, 0.1163, 0.0293], ["O", 0.1548, 0.5678, 0.3933], ["Hf", 0.9217, 0.0349, 0.3686], ["Hf", 0.1848, 0.4228, 0.8741], ["N", 0.6431, 0.0139, 0.8042], ["O", 0.5271, 0.9031, 0.3974], ["Hf", 0.0261, 0.5531, 0.238], ["O", 0.3963, 0.7862, 0.0922], ["Hf", 0.8077, 0.7374, 0.4569], ["Hf", 0.2823, 0.9237, 0.0282], ["O", 0.2975, 0.318, 0.7738], ["O", 0.5399, 0.3614, 0.1782], ["O", 0.1777, 0.6249, 0.1674], ["O", 0.9605, 0.9113, 0.6677]]}, "structure_after_r2scan": {"lattice_angstrom": [[11.028, 0.04, -0.069], [0.04, 11.139, -0.079], [-0.069, -0.079, 11.167]], "sites_fractional": [["O", 0.631, 0.7724, 0.0983], ["Al", 0.9704, 0.8894, 0.9485], ["Hf", 0.8425, 0.5157, 0.9517], ["Hf", 0.6078, 0.188, 0.1779], ["Hf", 0.0712, 0.5207, 0.5508], ["Hf", 0.0137, 0.1466, 0.8228], ["N", 0.2782, 0.0443, 0.4904], ["O", 0.3569, 0.7641, 0.3424], ["O", 0.8191, 0.8799, 0.011], ["N", 0.4255, 0.5414, 0.4607], ["O", 0.3695, 0.0971, 0.7506], ["O", 0.4936, 0.5948, 0.2257], ["Hf", 0.86, 0.0398, 0.1189], ["Hf", 0.7744, 0.0077, 0.6493], ["N", 0.0548, 0.2906, 0.9197], ["Hf", 0.1031, 0.6678, 0.9932], ["Al", 0.9119, 0.7625, 0.7074], ["Hf", 0.7007, 0.1817, 0.8688], ["Al", 0.3661, 0.3077, 0.1632], ["Hf", 0.3756, 0.4537, 0.6054], ["O", 0.8974, 0.1125, 0.534], ["O", 0.6766, 0.6291, 0.5465], ["O", 0.3116, 0.4134, 0.2667], ["N", 0.731, 0.5679, 0.7955], ["N", 0.7801, 0.1318, 0.28], ["Hf", 0.7977, 0.7194, 0.1686], ["Hf", 0.43, 0.6839, 0.9469], ["O", 0.5349, 0.2703, 0.8643], ["O", 0.8456, 0.1396, 0.7645], ["Hf", 0.6053, 0.7094, 0.7177], ["N", 0.673, 0.7155, 0.3276], ["O", 0.7621, 0.3016, 0.6228], ["Hf", 0.5188, 0.8045, 0.2401], ["O", 0.8626, 0.9011, 0.2333], ["O", 0.7584, 0.8144, 0.671], ["Hf", 0.1064, 0.2136, 0.0789], ["O", 0.2159, 0.8105, 0.5816], ["Hf", 0.5834, 0.4487, 0.8308], ["Hf", 0.7803, 0.4887, 0.625], ["O", 0.225, 0.0969, 0.9802], ["O", 0.7909, 0.9235, 0.4607], ["O", 0.573, 0.4207, 0.6517], ["N", 0.2112, 0.3562, 0.5312], ["Hf", 0.2746, 0.1939, 0.6131], ["Hf", 0.1558, 0.3401, 0.3538], ["N", 0.4578, 0.8188, 0.6368], ["N", 0.5647, 0.796, 0.8716], ["O", 0.26, 0.5791, 0.9384], ["O", 0.0627, 0.3756, 0.1766], ["Hf", 0.6451, 0.0332, 0.3875], ["O", 0.2823, 0.9622, 0.2027], ["O", 0.4411, 0.1832, 0.0937], ["N", 0.6417, 0.0959, 0.556], ["O", 0.0489, 0.1969, 0.3959], ["O", 0.0261, 0.0909, 0.1987], ["Hf", 0.3752, 0.1883, 0.9163], ["O", 0.5518, 0.188, 0.3529], ["Hf", 0.3155, 0.5909, 0.3035], ["Hf", 0.6028, 0.2734, 0.5243], ["O", 0.5812, 0.9804, 0.1861], ["O", 0.9071, 0.6673, 0.3244], ["O", 0.9533, 0.3995, 0.6136], ["Hf", 0.8858, 0.2905, 0.4772], ["N", 0.9497, 0.6341, 0.0851], ["N", 0.7166, 0.4096, 0.4344], ["N", 0.3085, 0.8129, 0.8578], ["O", 0.7483, 0.3632, 0.9076], ["O", 0.212, 0.5569, 0.669], ["O", 0.1109, 0.8494, 0.0231], ["O", 0.2375, 0.2113, 0.2313], ["Hf", 0.1889, 0.0512, 0.3172], ["Hf", 0.6303, 0.927, 0.9975], ["Hf", 0.3099, 0.7144, 0.7086], ["Hf", 0.3689, 0.8765, 0.4841], ["O", 0.4287, 0.2759, 0.5691], ["N", 0.9247, 0.6406, 0.591], ["O", 0.0288, 0.5265, 0.8895], ["O", 0.2775, 0.3287, 0.0217], ["N", 0.9788, 0.0536, 0.9682], ["N", 0.0725, 0.9347, 0.4012], ["O", 0.9763, 0.7619, 0.8528], ["O", 0.9872, 0.4253, 0.393], ["N", 0.4527, 0.5919, 0.757], ["Hf", 0.4708, 0.9479, 0.7782], ["Hf", 0.5995, 0.5516, 0.394], ["Al", 0.5827, 0.5036, 0.1215], ["Hf", 0.1092, 0.9557, 0.5739], ["N", 0.7387, 0.5456, 0.101], ["O", 0.5075, 0.5193, 0.9827], ["O", 0.1259, 0.1077, 0.6845], ["O", 0.4463, 0.003, 0.956], ["N", 0.7062, 0.1144, 0.0328], ["O", 0.1545, 0.5609, 0.3886], ["Hf", 0.9227, 0.0331, 0.369], ["Hf", 0.1844, 0.4188, 0.8835], ["N", 0.644, 0.0152, 0.8018], ["O", 0.5206, 0.9075, 0.3974], ["Hf", 0.0228, 0.5508, 0.236], ["O", 0.3938, 0.787, 0.0909], ["Hf", 0.8064, 0.74, 0.4577], ["Hf", 0.2822, 0.9254, 0.0273], ["O", 0.2913, 0.3175, 0.7782], ["O", 0.5407, 0.3623, 0.1752], ["O", 0.1771, 0.6203, 0.1661], ["O", 0.9623, 0.911, 0.6693]]}, "run_times": ["r²SCAN and HSE06 on the channel in our DFT code, 2 runs (3 to 12 atoms): 8 to 30 s each on 16 vCPUs (AMD EPYC, Intel Xeon).", "melt, quench and vibrations of the glass with PET-MAD, 6 runs (105 atoms): 884 to 3,028 s each on 4 vCPUs (AMD EPYC, Intel Xeon).", "r²SCAN relaxation of the glass in our DFT code, 6 runs (105 atoms): 165 to 512 s each on 16 vCPUs (AMD EPYC, Intel Xeon).", "levels of the glass in our DFT code, once with HSE06 and twice with dielectric-dependent PBE0, 6 runs (105 atoms): 536 to 952 s each on 16 vCPUs (AMD EPYC, Intel Xeon).", "melt and quench of the film with PET-MAD, 16 runs (122 atoms): 1,009 to 1,799 s each on 4 vCPUs (AMD EPYC, Intel Xeon).", "relaxation of the sheet on the film with PET-MAD and D3, 16 runs (158 atoms): 444 to 797 s each on 4 vCPUs (AMD EPYC).", "r²SCAN+rVV10 relaxation of the stack in our DFT code, 16 runs (158 atoms): 113 to 190 s each on 16 vCPUs (AMD EPYC, Intel Xeon)."]}